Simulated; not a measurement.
{"material": "CuGa₂ on AlGaSb₂(001)", "family": "metallic compounds on III–V and II–VI semiconductors", "design": {"semiconductor": "AlGaSb2", "face": "(001)", "contact": "CuGa2"}, "name": "CuGa₂ on AlGaSb₂(001)", "semiconductor": "AlGaSb2", "semiconductor_face": "(001)", "contact": "CuGa2", "contact_structure": "relaxed from COD 1524302", "contact_space_group": "P4/mmm", "spin": "none, so any magnetic order is left out", "terminating_element": null, "segregated_element": null, "method": "Periodic cells of alternating semiconductor and contact, each with two interfaces and its own orientation of the contact, which takes the strain. The learned potential PET-MAD chose each cell's endings and arrangement. Our DFT code then relaxed all but the semiconductor's middle in r²SCAN (PAW, 480 eV). A barrier joins r²SCAN's Fermi level to the bulk's HSE06 band edges through the electrostatic potential in that middle, with spin–orbit coupling in the valence edge. It and the interface energy are means of the cell's two interfaces. The interface energy is against the bulk semiconductor and the strained contact, whose strain energy is the learned potential's, at the chemical potentials given, which are in the middle of any range that is left free, and against the pure element for any added atoms. That with no reservoir has each cell at the potentials that favour it least, of those that the two crystals allow with the difference between the two mixed elements held as given. A relaxation has settled once its forces are under 0.12 eV/Å and the next step promises under 0.03 eV, or once they are under 0.35 eV/Å and two steps have gained under 0.03 eV.", "check_against_measurements": {"summary": "This method failed its comparison with measurements on such contacts. Against 47 published barriers of cleanly laid contacts on III–V crystals, nearly all pure metals and two on an antimony-covered face, it was 0.30 eV off (root mean square), and 0.19 eV too low on average. The difference between two contacts on one crystal was 0.22 eV off, which is worse than the 0.17 eV of predicting none, though the difference between two semiconductors under one metal did beat that. These compounds, the ordered alloys and interface energies are unchecked. So these values are this method's, and aren't known to be a real contact's.", "properties": {}}, "notes": ["every interface is clean and at 0 K; the search lets the outer 3 to 4 Å of each crystal mix, which for a reactive metal can take up most or all of the contact, as that may be only 11 Å thick", "the search is short and can miss the lowest arrangement, and the barriers have no image lowering or band bending", "the k-mesh is shifted to leave out the zone's centre, so states at a band's very edge aren't sampled; a negative barrier means that the Fermi level lies in the band, and its size is rough", "VASP supplied the band edges' small steps from the k-mesh to the true extrema, and the spin–orbit shift", "the two mixed elements' chemical potentials differ as the energies of formation of AlSb and GaSb do, or as nearly as the contact allows", "AlGaSb₂ is an ordered crystal, which stands for the alloy with equal parts", "a parent compound's calculated gap is 0.2 to 0.4 eV too narrow, so this crystal's is probably narrower than the real alloy's"], "caution": "Some of these results are doubtful; see the notes after them.", "electron_barrier_eV": 0.59, "hole_barrier_eV": 0.26, "hse06_band_gap_eV": 0.85, "interface_energy_J_per_m2": 0.85, "interface_energy_with_no_reservoir_J_per_m2": 0.9, "values_are": "means over the cells", "cells_without_a_result": 0, "barrier_standard_error_eV": 0.1, "barrier_standard_error_is": "from the 0.14 eV by which such a contact's cells usually scatter", "chemical_potentials_against_the_elements_eV": {"Al": -0.13, "Ga": -0.06, "Sb": -0.4, "Cu": -0.12}, "cells": [{"contact_face": "(001)", "contact_strains_percent": [3.2, 3.2], "area_angstrom2": 76.0, "formula": "Al16Cu18Ga62Sb36", "electron_barrier_eV": 0.65, "hole_barrier_eV": 0.2, "interface_energy_J_per_m2": 0.8, "rough_electron_barriers_at_the_semiconductors_upper_and_lower_faces_from_the_field_in_its_middle_eV": [0.57, 0.72], "k_mesh": [4, 4, 1], "largest_force_eV_per_angstrom": 0.06, "relaxation_settled": true, "thickest_mixed_layer_angstrom": 0.0, "contact_atoms": 64, "contact_atoms_over_3.6_angstrom_from_the_semiconductors": 54, "structure_from_the_learned_potential": {"lattice_angstrom": [[8.716, 0.0, 0.0], [0.0, 8.716, 0.0], [3.037, 0.029, 40.926]], "species": ["Ga", "Ga", "Ga", "Ga", "Ga", "Ga", "Ga", "Ga", "Ga", "Ga", "Ga", "Ga", "Ga", "Ga", "Sb", "Sb", "Sb", "Sb", "Al", "Al", "Al", "Al", "Sb", "Sb", "Sb", "Sb", "Ga", "Ga", "Ga", "Ga", "Sb", "Sb", "Sb", "Sb", "Al", "Al", "Al", "Al", "Sb", "Sb", "Sb", "Sb", "Ga", "Ga", "Ga", "Ga", "Sb", "Sb", "Sb", "Sb", "Al", "Al", "Al", "Al", "Sb", "Sb", "Sb", "Sb", "Ga", "Ga", "Ga", "Ga", "Sb", "Sb", "Sb", "Sb", "Al", "Al", "Al", "Al", "Sb", "Sb", "Sb", "Sb", "Ga", "Ga", "Ga", "Ga", "Sb", "Sb", "Sb", "Sb", "Ga", "Ga", "Ga", "Ga", "Ga", "Ga", "Ga", "Ga", "Ga", "Ga", "Ga", "Ga", "Ga", "Ga", "Cu", "Cu", "Cu", "Cu", "Cu", "Cu", "Cu", "Cu", "Cu", "Ga", "Ga", "Ga", "Ga", "Ga", "Ga", "Ga", "Ga", "Ga", "Ga", "Ga", "Ga", "Ga", "Ga", "Ga", "Ga", "Ga", "Ga", "Cu", "Cu", "Cu", "Cu", "Cu", "Cu", "Cu", "Cu", "Cu"], "cartesian_positions_angstrom": [[2.798, 3.608, -16.199], [8.598, 3.562, -16.096], [5.584, 0.703, -16.138], [8.62, 0.584, -16.042], [2.821, 0.641, -16.134], [5.565, 3.628, -16.111], [3.024, 6.59, -16.138], [5.652, 6.478, -16.173], [8.33, 6.566, -16.119], [1.354, 5.408, -14.69], [4.333, 0.89, -13.834], [4.428, 3.372, -13.792], [-0.02, 0.831, -13.594], [8.689, 3.351, -13.508], [2.206, 8.713, -12.384], [6.478, 0.055, -12.343], [6.52, 4.32, -12.317], [2.312, 4.305, -12.291], [6.542, 6.555, -10.848], [2.216, 6.546, -10.802], [6.495, 2.18, -10.727], [2.167, 2.087, -10.723], [0.007, 6.539, -9.279], [4.386, 6.548, -9.247], [8.694, 2.177, -9.214], [4.337, 2.188, -9.183], [0.001, -0.006, -7.699], [0.001, 4.365, -7.703], [4.357, 0.0, -7.683], [4.355, 4.376, -7.686], [6.537, 8.716, -6.152], [6.537, 4.358, -6.152], [2.179, 0.0, -6.152], [2.179, 4.358, -6.152], [6.537, 6.537, -4.608], [6.537, 2.179, -4.608], [2.179, 6.537, -4.608], [2.179, 2.179, -4.608], [8.716, 6.537, -3.064], [0.0, 2.179, -3.064], [4.358, 6.537, -3.064], [4.358, 2.179, -3.064], [0.0, 0.0, -1.532], [0.0, 4.358, -1.532], [4.358, 0.0, -1.532], [4.358, 4.358, -1.532], [6.537, 8.716, 0.0], [6.537, 4.358, 0.0], [2.179, 0.0, 0.0], [2.179, 4.358, 0.0], [6.537, 6.537, 1.544], [6.537, 2.179, 1.544], [2.179, 6.537, 1.544], [2.179, 2.179, 1.544], [8.716, 6.537, 3.088], [0.0, 2.179, 3.088], [4.358, 6.537, 3.088], [4.358, 2.179, 3.088], [0.0, 0.0, 4.62], [0.0, 4.358, 4.62], [4.358, 0.0, 4.62], [4.358, 4.358, 4.62], [6.537, 8.716, 6.152], [6.537, 4.358, 6.152], [2.179, 0.0, 6.152], [2.179, 4.358, 6.152], [6.552, 6.537, 7.688], [6.476, 2.178, 7.691], [2.156, 6.537, 7.689], [2.234, 2.179, 7.692], [8.712, 2.172, 9.132], [4.354, 6.536, 9.204], [8.711, 6.531, 9.265], [4.356, 2.175, 9.333], [8.709, 4.274, 10.721], [-0.003, 0.069, 10.723], [4.359, 8.634, 10.828], [4.354, 4.434, 10.821], [6.596, 0.043, 12.359], [2.119, 0.038, 12.352], [6.588, 4.303, 12.354], [2.117, 4.295, 12.348], [1.647, 6.523, 13.752], [-0.009, 2.162, 13.856], [5.592, 2.173, 13.824], [7.072, 6.528, 13.762], [3.106, 2.168, 13.822], [8.708, 6.529, 15.868], [5.725, 6.525, 15.884], [2.96, 6.517, 15.886], [8.703, 0.677, 16.074], [2.822, 3.56, 16.059], [5.859, 3.56, 16.062], [5.856, 0.773, 16.064], [8.698, 3.654, 16.066], [2.828, 0.775, 16.059], [1.464, 7.893, 17.57], [1.449, 5.153, 17.572], [1.372, 2.175, 17.726], [7.228, 7.897, 17.568], [7.234, 5.153, 17.568], [7.314, 2.172, 17.733], [4.331, 8.018, 17.522], [4.335, 5.027, 17.522], [4.332, 2.173, 17.704], [2.87, 0.688, 19.162], [2.932, 6.517, 19.139], [2.87, 3.649, 19.166], [8.704, 0.615, 19.139], [8.704, 6.527, 19.188], [8.7, 3.713, 19.159], [5.801, 0.687, 19.142], [5.744, 6.522, 19.106], [5.805, 3.647, 19.152], [2.905, 0.705, 21.66], [2.815, 6.55, 21.653], [2.913, 3.588, 21.664], [8.714, 0.807, 21.601], [8.756, 6.498, 21.663], [8.731, 3.567, 21.632], [5.741, 0.698, 21.622], [5.789, 6.531, 21.604], [5.7, 3.622, 21.643], [1.369, 8.118, 23.184], [1.436, 4.946, 23.206], [1.485, 2.152, 23.306], [7.3, 8.026, 23.03], [7.245, 5.034, 23.052], [7.184, 2.181, 23.112], [4.347, 7.917, 23.217], [4.293, 5.178, 23.165], [4.328, 2.093, 23.257]]}, "structure_relaxed_in_r2scan": {"lattice_angstrom": [[8.716, 0.0, 0.0], [0.0, 8.716, 0.0], [3.252, 0.039, 41.307]], "species": ["Ga", "Ga", "Ga", "Ga", "Ga", "Ga", "Ga", "Ga", "Ga", "Ga", "Ga", "Ga", "Ga", "Ga", "Sb", "Sb", "Sb", "Sb", "Al", "Al", "Al", "Al", "Sb", "Sb", "Sb", "Sb", "Ga", "Ga", "Ga", "Ga", "Sb", "Sb", "Sb", "Sb", "Al", "Al", "Al", "Al", "Sb", "Sb", "Sb", "Sb", "Ga", "Ga", "Ga", "Ga", "Sb", "Sb", "Sb", "Sb", "Al", "Al", "Al", "Al", "Sb", "Sb", "Sb", "Sb", "Ga", "Ga", "Ga", "Ga", "Sb", "Sb", "Sb", "Sb", "Al", "Al", "Al", "Al", "Sb", "Sb", "Sb", "Sb", "Ga", "Ga", "Ga", "Ga", "Sb", "Sb", "Sb", "Sb", "Ga", "Ga", "Ga", "Ga", "Ga", "Ga", "Ga", "Ga", "Ga", "Ga", "Ga", "Ga", "Ga", "Ga", "Cu", "Cu", "Cu", "Cu", "Cu", "Cu", "Cu", "Cu", "Cu", "Ga", "Ga", "Ga", "Ga", "Ga", "Ga", "Ga", "Ga", "Ga", "Ga", "Ga", "Ga", "Ga", "Ga", "Ga", "Ga", "Ga", "Ga", "Cu", "Cu", "Cu", "Cu", "Cu", "Cu", "Cu", "Cu", "Cu"], "cartesian_positions_angstrom": [[2.586, 3.559, -16.388], [8.345, 3.552, -16.184], [5.365, 0.626, -16.141], [8.44, 0.61, -16.148], [2.567, 0.735, -16.325], [5.356, 3.673, -16.119], [2.911, 6.647, -16.185], [5.536, 6.482, -15.987], [8.215, 6.561, -16.248], [1.237, 5.374, -14.798], [4.497, 0.881, -13.75], [4.533, 3.399, -13.716], [0.014, 0.815, -13.684], [8.683, 3.343, -13.565], [2.264, 8.73, -12.464], [6.585, 0.055, -12.283], [6.579, 4.318, -12.258], [2.332, 4.302, -12.355], [6.572, 6.552, -10.795], [2.223, 6.557, -10.849], [6.56, 2.176, -10.669], [2.206, 2.096, -10.76], [0.044, 6.538, -9.26], [4.378, 6.542, -9.25], [8.759, 2.172, -9.189], [4.358, 2.177, -9.181], [0.01, -0.014, -7.687], [0.014, 4.366, -7.692], [4.356, -0.01, -7.682], [4.353, 4.368, -7.686], [6.537, 8.716, -6.152], [6.537, 4.358, -6.152], [2.179, 0.0, -6.152], [2.179, 4.358, -6.152], [6.537, 6.537, -4.608], [6.537, 2.179, -4.608], [2.179, 6.537, -4.608], [2.179, 2.179, -4.608], [8.716, 6.537, -3.064], [0.0, 2.179, -3.064], [4.358, 6.537, -3.064], [4.358, 2.179, -3.064], [0.0, 0.0, -1.532], [0.0, 4.358, -1.532], [4.358, 0.0, -1.532], [4.358, 4.358, -1.532], [6.537, 8.716, 0.0], [6.537, 4.358, 0.0], [2.179, 0.0, 0.0], [2.179, 4.358, 0.0], [6.537, 6.537, 1.544], [6.537, 2.179, 1.544], [2.179, 6.537, 1.544], [2.179, 2.179, 1.544], [8.716, 6.537, 3.088], [0.0, 2.179, 3.088], [4.358, 6.537, 3.088], [4.358, 2.179, 3.088], [0.0, 0.0, 4.62], [0.0, 4.358, 4.62], [4.358, 0.0, 4.62], [4.358, 4.358, 4.62], [6.537, 8.716, 6.152], [6.537, 4.358, 6.152], [2.179, 0.0, 6.152], [2.179, 4.358, 6.152], [6.591, 6.537, 7.657], [6.516, 2.178, 7.686], [2.153, 6.537, 7.679], [2.221, 2.178, 7.692], [8.723, 2.174, 9.176], [4.387, 6.534, 9.112], [8.714, 6.534, 9.265], [4.375, 2.175, 9.28], [8.717, 4.304, 10.735], [0.001, 0.044, 10.739], [4.424, 8.616, 10.704], [4.426, 4.45, 10.702], [6.551, 0.048, 12.307], [2.222, -0.01, 12.205], [6.552, 4.295, 12.304], [2.222, 4.358, 12.2], [1.984, 6.53, 13.73], [0.684, 2.181, 14.592], [5.614, 2.171, 13.79], [6.725, 6.528, 13.748], [3.083, 2.175, 13.592], [8.722, 6.533, 15.749], [5.684, 6.527, 15.995], [2.925, 6.526, 16.029], [8.556, 0.489, 16.207], [2.886, 3.587, 16.098], [5.765, 3.567, 16.054], [5.77, 0.792, 16.064], [8.542, 3.866, 16.206], [2.879, 0.762, 16.096], [1.441, 7.852, 17.703], [1.435, 5.194, 17.713], [1.319, 2.191, 17.706], [7.116, 7.856, 17.751], [7.112, 5.203, 17.767], [7.19, 2.181, 17.824], [4.335, 7.994, 17.741], [4.337, 5.07, 17.753], [4.363, 2.176, 17.824], [2.784, 0.729, 19.253], [2.914, 6.529, 19.344], [2.796, 3.618, 19.265], [8.678, 0.671, 19.227], [8.669, 6.54, 19.388], [8.673, 3.671, 19.258], [5.776, 0.701, 19.36], [5.677, 6.533, 19.393], [5.773, 3.646, 19.372], [2.846, 0.708, 21.777], [2.793, 6.536, 21.864], [2.829, 3.607, 21.777], [8.703, 0.754, 21.728], [8.731, 6.51, 21.894], [8.713, 3.609, 21.765], [5.724, 0.74, 21.855], [5.793, 6.513, 21.893], [5.72, 3.607, 21.876], [1.359, 8.119, 23.408], [1.396, 4.953, 23.439], [1.395, 2.131, 23.51], [7.301, 8.059, 23.273], [7.294, 5.033, 23.314], [7.335, 2.169, 23.32], [4.291, 7.956, 23.388], [4.219, 5.088, 23.349], [4.165, 2.15, 23.368]]}}, {"contact_face": "(001)", "contact_strains_percent": [-2.1, -2.1], "area_angstrom2": 38.0, "formula": "Al8Cu10Ga34Sb16", "electron_barrier_eV": 0.53, "hole_barrier_eV": 0.32, "interface_energy_J_per_m2": 0.89, "rough_electron_barriers_at_the_semiconductors_upper_and_lower_faces_from_the_field_in_its_middle_eV": [0.43, 0.63], "k_mesh": [4, 4, 1], "largest_force_eV_per_angstrom": 0.103, "relaxation_settled": true, "thickest_mixed_layer_angstrom": 0.0, "contact_atoms": 36, "contact_atoms_over_3.6_angstrom_from_the_semiconductors": 27, "structure_from_the_learned_potential": {"lattice_angstrom": [[4.358, 4.358, 0.0], [-4.358, 4.358, 0.0], [1.834, 0.764, 39.933]], "species": ["Ga", "Ga", "Ga", "Ga", "Ga", "Ga", "Ga", "Ga", "Ga", "Ga", "Sb", "Sb", "Al", "Al", "Sb", "Sb", "Ga", "Ga", "Sb", "Sb", "Al", "Al", "Sb", "Sb", "Ga", "Ga", "Sb", "Sb", "Al", "Al", "Sb", "Sb", "Ga", "Ga", "Sb", "Sb", "Al", "Al", "Sb", "Sb", "Ga", "Ga", "Ga", "Ga", "Ga", "Ga", "Ga", "Ga", "Cu", "Cu", "Cu", "Cu", "Cu", "Ga", "Ga", "Ga", "Ga", "Ga", "Ga", "Ga", "Ga", "Ga", "Ga", "Cu", "Cu", "Cu", "Cu", "Cu"], "cartesian_positions_angstrom": [[2.077, 4.511, -17.534], [1.193, 1.797, -17.483], [-0.534, 5.34, -17.488], [0.343, 7.916, -17.448], [-1.421, 2.738, -17.398], [2.036, 3.287, -15.354], [-0.278, 2.146, -15.228], [-0.008, 6.544, -15.225], [4.248, 4.445, -13.894], [0.087, 4.43, -13.899], [-2.183, 4.343, -12.426], [2.173, 4.367, -12.192], [-2.178, 6.485, -10.788], [-2.176, 2.236, -10.764], [0.006, 2.178, -9.234], [-0.003, 6.541, -9.235], [-0.008, 0.002, -7.693], [0.007, 4.36, -7.696], [2.179, 4.358, -6.152], [-2.179, 4.358, -6.152], [2.179, 2.179, -4.608], [2.179, 6.537, -4.608], [0.0, 6.537, -3.064], [0.0, 2.179, -3.064], [0.0, 0.0, -1.532], [0.0, 4.358, -1.532], [2.179, 4.358, 0.0], [-2.179, 4.358, 0.0], [2.179, 2.179, 1.544], [2.179, 6.537, 1.544], [0.0, 6.537, 3.088], [0.0, 2.179, 3.088], [0.0, 0.0, 4.62], [0.0, 4.358, 4.62], [2.179, 4.358, 6.152], [-2.179, 4.358, 6.152], [2.209, 2.201, 7.689], [2.139, 6.515, 7.69], [-0.005, 2.177, 9.164], [-0.006, 6.535, 9.305], [-4.096, 4.439, 10.785], [-0.237, 4.276, 10.79], [2.186, 4.33, 11.57], [-2.19, 4.333, 12.685], [1.283, 6.206, 13.19], [-1.304, 6.826, 13.192], [-0.393, 0.898, 13.272], [0.368, 3.426, 13.27], [-1.382, 2.69, 14.918], [2.166, 4.345, 14.883], [1.355, 1.632, 14.912], [0.429, 7.863, 14.923], [-0.454, 5.18, 14.92], [0.433, 3.449, 16.553], [-0.462, 0.878, 16.565], [-1.322, 6.959, 16.54], [-2.193, 4.345, 16.626], [1.29, 6.085, 16.545], [0.442, 3.459, 19.052], [-0.444, 0.83, 19.068], [-1.312, 6.922, 19.056], [-2.179, 4.326, 19.099], [1.304, 6.065, 19.058], [-1.288, 2.602, 20.7], [2.161, 4.318, 20.724], [1.297, 1.721, 20.725], [0.42, 7.808, 20.707], [-0.427, 5.188, 20.767]]}, "structure_relaxed_in_r2scan": {"lattice_angstrom": [[4.358, 4.358, 0.0], [-4.358, 4.358, 0.0], [1.869, 0.773, 39.944]], "species": ["Ga", "Ga", "Ga", "Ga", "Ga", "Ga", "Ga", "Ga", "Ga", "Ga", "Sb", "Sb", "Al", "Al", "Sb", "Sb", "Ga", "Ga", "Sb", "Sb", "Al", "Al", "Sb", "Sb", "Ga", "Ga", "Sb", "Sb", "Al", "Al", "Sb", "Sb", "Ga", "Ga", "Sb", "Sb", "Al", "Al", "Sb", "Sb", "Ga", "Ga", "Ga", "Ga", "Ga", "Ga", "Ga", "Ga", "Cu", "Cu", "Cu", "Cu", "Cu", "Ga", "Ga", "Ga", "Ga", "Ga", "Ga", "Ga", "Ga", "Ga", "Ga", "Cu", "Cu", "Cu", "Cu", "Cu"], "cartesian_positions_angstrom": [[2.066, 4.523, -17.56], [1.164, 1.788, -17.507], [-0.543, 5.343, -17.453], [0.319, 7.934, -17.43], [-1.468, 2.766, -17.371], [2.027, 3.281, -15.375], [-0.302, 2.095, -15.23], [-0.029, 6.522, -15.193], [4.273, 4.376, -13.873], [0.102, 4.403, -13.877], [-2.165, 4.347, -12.398], [2.186, 4.376, -12.17], [-2.17, 6.49, -10.76], [-2.174, 2.235, -10.733], [0.009, 2.179, -9.208], [0.002, 6.543, -9.203], [-0.009, 0.004, -7.679], [0.011, 4.359, -7.683], [2.179, 4.358, -6.152], [-2.179, 4.358, -6.152], [2.179, 2.179, -4.608], [2.179, 6.537, -4.608], [0.0, 6.537, -3.064], [0.0, 2.179, -3.064], [0.0, 0.0, -1.532], [0.0, 4.358, -1.532], [2.179, 4.358, 0.0], [-2.179, 4.358, 0.0], [2.179, 2.179, 1.544], [2.179, 6.537, 1.544], [0.0, 6.537, 3.088], [0.0, 2.179, 3.088], [0.0, 0.0, 4.62], [0.0, 4.358, 4.62], [2.179, 4.358, 6.152], [-2.179, 4.358, 6.152], [2.2, 2.204, 7.688], [2.167, 6.511, 7.685], [0.004, 2.17, 9.19], [0.009, 6.529, 9.291], [-4.066, 4.402, 10.794], [-0.285, 4.295, 10.798], [2.182, 4.342, 11.496], [-2.184, 4.338, 12.85], [1.275, 6.202, 13.112], [-1.28, 6.841, 13.126], [-0.38, 0.883, 13.236], [0.364, 3.435, 13.235], [-1.392, 2.686, 14.885], [2.167, 4.352, 14.838], [1.377, 1.627, 14.884], [0.43, 7.865, 14.918], [-0.443, 5.186, 14.909], [0.436, 3.432, 16.526], [-0.451, 0.896, 16.564], [-1.328, 6.95, 16.53], [-2.176, 4.336, 16.619], [1.3, 6.101, 16.54], [0.443, 3.478, 19.06], [-0.44, 0.859, 19.109], [-1.291, 6.95, 19.051], [-2.169, 4.348, 19.102], [1.318, 6.064, 19.051], [-1.308, 2.626, 20.718], [2.169, 4.325, 20.743], [1.314, 1.758, 20.718], [0.439, 7.814, 20.741], [-0.406, 5.198, 20.774]]}}], "notes_on_the_results": {"notes": ["the search could add or remove atoms at the chemical potentials given, as if from a reservoir, and the interface energy includes what that gained; had the two crystals been their only source, with pure elements left over or the alloy's proportions shifted, the same cells would give 0.90 J/m², or less if those elements reacted in turn", "along (001) this ordered alloy is a stack of pure planes, and the search tried only three of each face's four endings, so which parent compound's layer meets the contact, and a surplus of up to a plane, may come from that limit or from only a slight preference"]}, "run_times": ["structure search with the learned potential PET-MAD, 2 runs (68 to 132 atoms): 594 to 982 s each on 16 vCPUs (AMD EPYC).", "r²SCAN relaxation in our DFT code, 2 runs (68 to 132 atoms): 38 to 535 s each on 16 vCPUs (AMD EPYC, Intel Xeon).", "r²SCAN single point in our DFT code (132 atoms): 458 s on 60 vCPUs (AMD EPYC).", "r²SCAN single point in our DFT code (68 atoms): 43 s on 16 vCPUs (AMD EPYC)."]}